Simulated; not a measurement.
{"formula": "NiCrCl6", "space_group": "P-31m", "property": "relaxed structure and formation energy", "method": {"name": "r²SCAN+U+rVV10 (U = 2.4 eV on Ni and 1 eV on Cr)", "program": "dft", "known_error": "On oxides and halides with a U in our tests, it missed measured formation enthalpies by 0.03 eV per atom and volumes by 2% on average. Its competing phases and elements may have used any of our builds. Put on one zero, their energies agreed within 0.13 meV per atom in nine of ten, but about one magnetic run in fifty ended in another state."}, "notes": ["A learned potential took the relaxation's first steps, and DFT finished it. No distortion of lower symmetry was looked for, except any that an order of spins or orbitals brings, so the crystal may be unstable against one.", "The hull is built from a list of measured and predicted phases of these elements, in the same method. Most of those were relaxed by a learned potential and then loosely by DFT, which in a few left the potential's cell as it was.", "The energies of the metals with a U, and of O₂, F₂ and Cl₂, each have a shift that is fitted to measured formation enthalpies.", "The states at the Fermi level are averaged over about 0.1 eV.", "The formation energy is relative to Ni's fitted energy, Cr's fitted energy and Cl₂'s fitted energy.", "Our list of phases has no other structure of this formula, so none was compared.", "r²SCAN+U+rVV10 can choose the wrong magnetic order, or give one to a crystal that really has none."], "caution": "Some of these results are doubtful; see the notes after them.", "values": {"formation_energy_eV_per_atom": -0.981, "energy_above_hull_meV_per_atom": 123, "band_gap_eV": 0.0, "states_at_fermi_level_per_eV_per_atom": 0.55, "unenhanced_sommerfeld_coefficient_mJ_per_K2_per_mol_of_atoms": 1.29, "density_g_per_cm3": 3.01, "volume_Å3_per_atom": 22.27, "magnetic_order": "ferromagnetic", "kind_of_order_is_decided_in_this_method": false, "net_moment_μB_per_formula_unit": 4.0, "dimensions_of_bonding": 1, "is_polar": false, "nearest_neighbours_Å": {"Cr–Cl": 2.33, "Ni–Cl": 2.34}, "neighbours": {"Ni": "6 Cl at 2.34 Å and 2 Cr at 2.89 Å [NiCl₆ octahedron, angles 85 to 95°]", "Cr": "6 Cl at 2.33 Å and 2 Ni at 2.89 Å [CrCl₆ octahedron, angles 86 to 94°]", "Cl": "1 Cr at 2.33 Å and 1 Ni at 2.34 Å (Cr–Cl–Ni 77°)"}, "lowest_mixture_of_other_formulas": [{"formula": "CrCl3", "space_group": "R-3", "share_of_atoms": 0.5, "formation_energy_eV_per_atom": -1.428, "structure_is_from": "the Materials Project"}, {"formula": "NiCl2", "space_group": "R-3m", "share_of_atoms": 0.375, "formation_energy_eV_per_atom": -1.039, "structure_is_from": "the Materials Project"}, {"formula": "Cl2", "share_of_atoms": 0.125}], "energy_above_that_mixture_meV_per_atom": 123}, "structure": {"cell": {"a": 5.965, "c": 5.782}, "sites": [["Ni", "1a", 0, 0, 0], ["Cr", "1b", 0, 0, 0.5], ["Cl", "6k", 0.307, 0, 0.2514]], "relaxed_in": "r²SCAN+U+rVV10 (U = 2.4 eV on Ni and 1 eV on Cr)", "before_relaxation": {"source": "a calculated one from the Alexandria database", "space_group": "P-31m", "cell": {"a": 6.535, "c": 5.795}, "sites": [["Ni", "1a", 0, 0, 0], ["Cr", "1b", 0, 0, 0.5], ["Cl", "6k", 0.2783, 0, 0.2498]]}}, "notes_on_the_results": {"notes": ["Through its 6 Cl, Ni shares faces with 2 Cr. Through its 6 Cl, Cr shares faces with 2 Ni.", "The strongest bonds, judged by their lengths, form chains, and the shortest contact between those is Cl–Cl at 3.59 Å.", "The magnetic order is undecided, since the lowest states are too close to rank with confidence.", "The Ni ions lie on a symmetry axis and, by a rough count from the net moment, may have their d level partly filled. Uniform strains that split it led to no clearly lower state, but no run started from a Jahn–Teller distortion that alternates from ion to ion. So r²SCAN+U+rVV10 could have missed a gap that needs such a distortion, or an order of the orbitals or charges.", "Occupations of the d shells' natural orbitals, out of 1 for each spin, with U = 1 eV on Cr and 2.4 eV on Ni: Ni, majority 1.00 × 3, 0.94 × 2 and minority 1.00 × 2, 0.99, 0.25 × 2; Cr, majority 0.99, 0.92 × 2, 0.41 × 2 and minority 0.28 × 2, 0.10, 0.09 × 2.", "The electrons with a U may settle in several states, and this is the lowest that a search found in this cell.", "The crystal comes out as a metal with its U, which suits insulators: a U favours moments, and an order of charges or orbitals that would open a gap can be missed."]}, "run_times": {"relaxation_and_ground_state": ["The learned potential PET-OMat, first guess at the structure, which DFT may not use (8 atoms): 11 s on 4 vCPUs (AMD EPYC).", "r²SCAN+U+rVV10 single point, 26 runs (8 atoms): from 9 s (4×4×4 k-mesh, spin-polarised, light settings) to 23 s (4×4×4 k-mesh, spin-polarised) on 4 vCPUs (Intel Xeon), summing to 7.2 min.", "r²SCAN+U+rVV10 single point, 16 runs (spin-polarised): from 8 s (16 atoms, 75 k-points, light settings) to 55 s (32 atoms, 48 k-points, light settings) on 16 vCPUs, summing to 6.6 min.", "r²SCAN+U+rVV10 search for the lowest filling of the orbitals, 2 runs (8 atoms, spin-polarised, light settings): 16 s (3×3×3 k-mesh) and 20 s (12 k-points) on 4 vCPUs (Intel Xeon).", "r²SCAN+U+rVV10 search for the lowest filling of the orbitals (32 atoms, 9 k-points, spin-polarised, light settings): 54 s on 16 vCPUs (Intel Xeon).", "r²SCAN+U+rVV10 relaxation, 8 runs (spin-polarised): from 17 s (8 atoms, 9×9×9 k-mesh, 5 steps) to 5.7 min (32 atoms, 192 k-points, 8 steps) on 16 vCPUs, summing to 14 min.", "r²SCAN+U+rVV10 single point with band energies, 3 runs (8 atoms, 768 k-points, spin-polarised): from 14 s (bands at 21 k-points) to 24 s (bands at 176 k-points) on 16 vCPUs (Intel Xeon), summing to 53 s.", "Together these used 6.6 vCPU-hours."]}}